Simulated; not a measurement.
{"formula": "ScRh4CuAl2", "space_group": "P4/mmm", "property": "Bader charges", "method": {"name": "r²SCAN, with Bader's analysis of the density", "program": "our DFT code", "known_error": "In our tests on over 100 crystals, our DFT code's and VASP's mean charges of an element differed by 0.01 e in the median, and by about 0.3 e at most, in perchlorates, where our DFT code's match a calculation with all the electrons."}, "notes": ["Sites are numbered by element in the order of the structure's list, and are given only where an element's atoms differ by 0.05 e or more.", "A Bader charge is not an oxidation state: in a salt it's usually smaller, and in an alloy it also counts how the atoms share the space.", "Our own script averages the atoms' charges, and gives any maximum of the density on a bond between two like atoms of a non-metal or metalloid to those atoms.", "Electrons between the atoms, as in an electride, count as an atom's unless the density has a maximum there."], "values": {"mean_charges_e": {"Sc": 1.58, "Rh": -1.36, "Cu": 0.17, "Al": 1.84}, "charges_of_unlike_sites_e": {"Al1": 1.9, "Al2": 1.78}, "mean_basin_volumes_Å3": {"Sc": 9.0, "Rh": 19.6, "Cu": 10.7, "Al": 6.2}}, "structure": {"cell": {"a": 4.273, "c": 6.055}, "sites": [["Sc", "1a", 0, 0, 0], ["Rh", "4i", 0, 0.5, 0.2602], ["Cu", "1d", 0.5, 0.5, 0.5], ["Al", "1b", 0, 0, 0.5], ["Al", "1c", 0.5, 0.5, 0]], "relaxed_in": "r²SCAN", "starting_structure": "a calculated one from the Open Quantum Materials Database"}, "ground_state": {"method": "r²SCAN", "program": "our DFT code", "energy_above_hull_meV_per_atom": 12, "magnetic_order": "none"}, "run_times": {"this_property": ["Our DFT code, r²SCAN single point with Bader charges (8 atoms, 768 k-points): 24 s on 4 vCPUs (AMD EPYC)."]}}